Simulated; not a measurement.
{"formula": "C14H12N2O", "space_group": "P-1", "property": "effective masses", "method": {"name": "r²SCAN+rVV10 without spin–orbit coupling or phonons, as the bare bands' conductivity masses, averaged over each edge's carriers at 300 K", "program": "The DFT code and BoltzTraP2 26.3.1"}, "notes": ["A carrier's mass is the harmonic mean over directions.", "The distance to the next band is the least at one k-point, among the states within 0.1 eV of the edge.", "A density-of-states mass gives the effective density of states at 300 K, and can lie under the conductivity mass where a band isn't parabolic.", "The remaining notes are on the crystal's structure and ground state.", "In a crystal of molecules, the gap in r²SCAN+rVV10 was typically 35 to 45% narrower than by G₀W₀ in our tests."], "structure": {"cell": {"a": 6.824, "b": 9.072, "c": 9.229, "alpha": 84.3, "beta": 78.04, "gamma": 69.56}, "sites": [["C", "2i", -0.0225, 0.3308, 0.141], ["C", "2i", 0.0105, 0.1701, 0.0906], ["C", "2i", 0.1111, 0.6277, 0.7033], ["C", "2i", 0.184, 0.4686, 0.6632], ["C", "2i", 0.1997, 0.2098, 0.1056], ["C", "2i", 0.1981, 0.7002, 0.4553], ["C", "2i", 0.2074, 0.8225, 0.3495], ["C", "2i", 0.2622, 0.4304, 0.5169], ["C", "2i", 0.2757, 0.2208, 0.6537], ["C", "2i", 0.2752, 0.5425, 0.4031], ["C", "2i", 0.2883, 0.7901, 0.2024], ["C", "2i", 0.3342, 0.0496, 0.6811], ["C", "2i", 0.3542, 0.5124, 0.2516], ["C", "2i", 0.3604, 0.6352, 0.1529], ["H", "2i", 0.0151, 0.8352, 0.0203], ["H", "2i", 0.0621, 0.5724, 0.9384], ["H", "2i", 0.0399, 0.908, 0.8258], ["H", "2i", 0.1477, 0.9426, 0.3873], ["H", "2i", 0.2474, -0.0016, 0.6254], ["H", "2i", 0.2736, 0.1602, 0.2007], ["H", "2i", 0.2998, 0.0261, 0.7999], ["H", "2i", 0.3013, 0.232, 0.0053], ["H", "2i", 0.2962, 0.8854, 0.1232], ["H", "2i", 0.4095, 0.3922, 0.2154], ["H", "2i", 0.4197, 0.6142, 0.0359], ["H", "2i", 0.5037, 0.9919, 0.6397], ["O", "2i", 0.3211, 0.2717, 0.5083], ["N", "2i", 0.1191, 0.7388, 0.6003], ["N", "2i", 0.1942, 0.332, 0.7482]], "relaxed_in": "r²SCAN+rVV10", "starting_structure": "a measured one from the Crystallography Open Database"}, "values": {"electron_mass_mₑ": 5.5, "electron_masses_by_direction_mₑ": {"at 11° from [10−1]": 3.6, "at 11° from [101]": 4.6, "at 9° from the normal to the ac plane": 19}, "electron_density_of_states_mass_mₑ": 5.0, "effective_density_of_conduction_states_at_300_K_per_cm3": 2.8e+20, "conduction_bottom_at": "Γ", "distance_to_the_next_conduction_band_eV": 0.25, "hole_mass_mₑ": 8.5, "hole_masses_by_direction_mₑ": {"at 4° from a": 3.7, "normal to the ab plane": 22, "at 4° from the normal to the ac plane": 29}, "hole_density_of_states_mass_mₑ": 7.1, "effective_density_of_valence_states_at_300_K_per_cm3": 4.8e+20, "valence_top_at": "Γ", "distance_to_the_next_valence_band_eV": 0.27}, "ground_state": {"method": "r²SCAN+rVV10", "program": "dft", "energy_above_hull_meV_per_atom": 208, "magnetic_order": "none"}, "notes_on_the_results": {"notes": ["The remaining notes are on the crystal's structure and ground state.", "Its volume ends 9% smaller than in the measured structure from which it began. The calculation leaves out thermal and zero-point expansion."], "on_the_method": {"known_error": "We have no test on crystals of molecules or on bands as narrow as its electrons' and holes', whose masses depend strongly on the functional, and whose real carriers often hop as small polarons."}}, "run_times": {"this_property": ["r²SCAN+rVV10 single point with band energies, 4 runs (58 atoms, 24 k-points): from 26 s (bands at 62 k-points) to 81 s (bands at 320 k-points) on 16 vCPUs (Intel Xeon), summing to 3.4 min.", "BoltzTraP2, band interpolation and Boltzmann transport (58 atoms, 5 bands, 305 irreducible k-points): 6 s on 4 vCPUs (Intel Xeon).", "Together these used 55 vCPU-minutes."]}}